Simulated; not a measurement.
{"formula": "C24H12I4N2", "space_group": "P-1", "property": "Bader charges", "method": {"name": "r²SCAN+rVV10, with Bader's analysis of the density", "program": "our DFT code", "known_error": "In our tests on over 100 crystals, our DFT code's and VASP's mean charges of an element differed by 0.01 e in the median, and by about 0.3 e at most, in perchlorates, where our DFT code's match a calculation with all the electrons."}, "notes": ["Sites are numbered by element in the order of the structure's list, and are given only where an element's atoms differ by 0.05 e or more.", "A Bader charge is not an oxidation state: in a salt it's usually smaller, and in an alloy it also counts how the atoms share the space.", "Our own script averages the atoms' charges, and gives any maximum of the density on a bond between two like atoms of a non-metal or metalloid to those atoms.", "The values leave out spin–orbit coupling.", "The remaining notes are on the crystal's structure and ground state.", "In a crystal of molecules, the gap in r²SCAN+rVV10 was typically 35 to 45% narrower than by G₀W₀ in our tests."], "values": {"mean_charges_e": {"C": 0.04, "H": 0.07, "N": -1.3, "I": 0.2}, "charges_of_unlike_sites_e": {"C1": -0.07, "C2": -0.14, "C3": -0.01, "C4": 0.11, "C5": 0.0, "C6": -0.03, "C7": 0.65, "C8": -0.04, "C9": 0.49, "C10": -0.04, "C11": -0.02, "C12": -0.42, "I1": 0.15, "I2": 0.25}, "mean_basin_volumes_Å3": {"C": 11.1, "H": 7.2, "N": 13.5, "I": 44.3}}, "structure": {"cell": {"a": 6.74, "b": 9.063, "c": 10.063, "alpha": 97.2, "beta": 106.11, "gamma": 93.8}, "sites": [["C", "2i", 0.0383, 0.0665, 0.4899], ["C", "2i", 0.1039, 0.1882, 0.4706], ["C", "2i", 0.1545, 0.3604, 0.3126], ["C", "2i", 0.1667, 0.3303, 0.4461], ["C", "2i", 0.2132, 0.5058, 0.2932], ["C", "2i", 0.2128, 0.5424, 0.1606], ["C", "2i", 0.2403, 0.4502, 0.5594], ["C", "2i", 0.2726, 0.6861, 0.1471], ["C", "2i", 0.2792, 0.6194, 0.4128], ["C", "2i", 0.3339, 0.7988, 0.2653], ["C", "2i", 0.3371, 0.7664, 0.3957], ["C", "2i", 0.4587, 0.0612, 0.0193], ["H", "2i", 0.1004, 0.2722, 0.2235], ["H", "2i", 0.1672, 0.4544, 0.071], ["H", "2i", 0.2546, 0.4285, 0.6654], ["H", "2i", 0.2736, 0.7139, 0.0456], ["H", "2i", 0.381, 0.9118, 0.2529], ["H", "2i", 0.3856, 0.8519, 0.4871], ["N", "2i", 0.2915, 0.5873, 0.5436], ["I", "2i", 0.1814, 0.1234, 0.8915], ["I", "2i", 0.4208, 0.7913, 0.7889]], "relaxed_in": "r²SCAN+rVV10", "starting_structure": "a measured one from the Crystallography Open Database"}, "ground_state": {"method": "r²SCAN+rVV10", "program": "our DFT code", "energy_above_hull_meV_per_atom": 388, "magnetic_order": "none"}, "notes_on_the_results": {"notes": ["The basins leave out 4% of the cell, where the density is under 0.001 electrons per bohr³."]}, "run_times": {"this_property": ["Our DFT code, r²SCAN+rVV10 single point with Bader charges (42 atoms, 72 k-points): 74 s on 16 vCPUs (Intel Xeon)."]}}